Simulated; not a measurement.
{"formula": "ZnInGaTe2Se2", "space_group": "C2", "property": "shifts of the vibrations at Γ with pressure", "method": {"name": "harmonic modes at Γ, from force constants by displacements in r²SCAN+rVV10, in cells with 2% less and more volume, with the shape and atoms relaxed", "program": "The DFT code, with our own scripts for the modes and their slopes", "known_error": "In our tests on 14 insulators without moments, half of 62 measured slopes, all under 10 cm⁻¹ per GPa, were met within 0.4, and nine in ten within 1.1."}, "notes": ["A Grüneisen parameter is −d ln ν/d ln V, and a slope is that times the frequency over the bulk modulus, both at zero pressure and 0 K.", "In our tests, two codes' Grüneisen parameters differed by up to 0.15 for lines above 170 cm⁻¹, and mostly by up to 0.4 for those from 90 to 150, and none under 90 was compared. For a line near 90 cm⁻¹ that pressure softens fast, they were −5.9 and −4.4.", "Polar modes are taken at their transverse frequencies.", "The cell's angles change too, so the axes' changes needn't add up to the volume's.", "The values leave out spin–orbit coupling.", "The remaining notes are on the crystal's structure and ground state.", "The gap in r²SCAN+rVV10 is typically 20 to 30% too narrow, by our tests.", "With spin–orbit coupling a gap in r²SCAN+rVV10 is usually too narrow, so it needn't be nearer the real one than the gap without."], "values": {"highest_mode_slope_cm-1_per_GPa": 4.2, "highest_mode_gruneisen_parameter": 0.67, "least_gruneisen_parameter_of_modes_from_50_cm-1": -0.1, "modes": [{"frequency_cm-1": 58, "symmetry": "B", "allowed_in": "Raman and infrared", "gruneisen_parameter": -0.1, "slope_cm-1_per_GPa": -0.1, "kinetic_energy_and_motion": "Te 49%, In 24%"}, {"frequency_cm-1": 69, "symmetry": "B", "allowed_in": "Raman and infrared", "gruneisen_parameter": 0.0, "slope_cm-1_per_GPa": 0.1, "kinetic_energy_and_motion": "Se 46%, In 17%, Te 16%"}, {"frequency_cm-1": 71, "symmetry": "A", "allowed_in": "Raman and infrared", "gruneisen_parameter": 0.6, "slope_cm-1_per_GPa": 1.1, "kinetic_energy_and_motion": "In 35%, Te 29%, Zn 26%"}, {"frequency_cm-1": 77, "symmetry": "B", "allowed_in": "Raman and infrared", "gruneisen_parameter": 0.0, "slope_cm-1_per_GPa": 0.0, "kinetic_energy_and_motion": "Te 53%, Zn 17%"}, {"frequency_cm-1": 86, "symmetry": "B", "allowed_in": "Raman and infrared", "gruneisen_parameter": 0.2, "slope_cm-1_per_GPa": 0.6, "kinetic_energy_and_motion": "Se 43%, Zn 29%, In 17%"}, {"frequency_cm-1": 100, "symmetry": "A", "allowed_in": "Raman and infrared", "gruneisen_parameter": 0.5, "slope_cm-1_per_GPa": 1.4, "kinetic_energy_and_motion": "Te 74%, Ga 21%"}, {"frequency_cm-1": 125, "symmetry": "A", "allowed_in": "Raman and infrared", "gruneisen_parameter": 1.1, "slope_cm-1_per_GPa": 3.5, "kinetic_energy_and_motion": "Se 77%"}, {"frequency_cm-1": 150, "symmetry": "A", "allowed_in": "Raman and infrared", "gruneisen_parameter": 1.1, "slope_cm-1_per_GPa": 4.2, "kinetic_energy_and_motion": "Te 62%, Se 30%"}, {"frequency_cm-1": 163, "symmetry": "A", "allowed_in": "Raman and infrared", "gruneisen_parameter": 0.8, "slope_cm-1_per_GPa": 3.5, "kinetic_energy_and_motion": "Te 63%, Se 22%"}, {"frequency_cm-1": 164, "symmetry": "B", "allowed_in": "Raman and infrared", "gruneisen_parameter": 1.3, "slope_cm-1_per_GPa": 5.8, "kinetic_energy_and_motion": "Zn 62%, Te 28%"}, {"frequency_cm-1": 173, "symmetry": "B", "allowed_in": "Raman and infrared", "gruneisen_parameter": 0.98, "slope_cm-1_per_GPa": 4.5, "kinetic_energy_and_motion": "In 47%, Te 45%"}, {"frequency_cm-1": 186, "symmetry": "B", "allowed_in": "Raman and infrared", "gruneisen_parameter": 1.28, "slope_cm-1_per_GPa": 6.3, "kinetic_energy_and_motion": "Zn 44%, Se 38%; stretches Zn–Se"}, {"frequency_cm-1": 196, "symmetry": "A", "allowed_in": "Raman and infrared", "gruneisen_parameter": 0.96, "slope_cm-1_per_GPa": 5.0, "kinetic_energy_and_motion": "Zn 36%, Se 31%, In 27%"}, {"frequency_cm-1": 198, "symmetry": "B", "allowed_in": "Raman and infrared", "gruneisen_parameter": 1.12, "slope_cm-1_per_GPa": 5.9, "kinetic_energy_and_motion": "Se 61%, In 27%"}, {"frequency_cm-1": 203, "symmetry": "A", "allowed_in": "Raman and infrared", "gruneisen_parameter": 0.49, "slope_cm-1_per_GPa": 2.7, "kinetic_energy_and_motion": "Ga 46%, Se 44%; stretches Ga–Se"}, {"frequency_cm-1": 209, "symmetry": "A", "allowed_in": "Raman and infrared", "gruneisen_parameter": 1.33, "slope_cm-1_per_GPa": 7.4, "kinetic_energy_and_motion": "Se 58%, Zn 17%"}, {"frequency_cm-1": 220, "symmetry": "B", "allowed_in": "Raman and infrared", "gruneisen_parameter": 0.89, "slope_cm-1_per_GPa": 5.2, "kinetic_energy_and_motion": "Ga 74%, Te 25%"}, {"frequency_cm-1": 237, "symmetry": "B", "allowed_in": "Raman and infrared", "gruneisen_parameter": 0.67, "slope_cm-1_per_GPa": 4.2, "kinetic_energy_and_motion": "Ga 59%, Se 41%; stretches Ga–Se"}], "bulk_modulus_GPa": 38, "percent_change_of_axes_for_1_percent_of_volume": {"a": 0.29, "b": 0.32, "c": 0.35}}, "structure": {"cell": {"a": 8.259, "b": 11.351, "c": 5.954, "beta": 133.82}, "sites": [["Zn", "2a", 0, 0, 0], ["In", "2a", 0, 0.503, 0], ["Ga", "2b", 0, 0.7655, 0.5], ["Te", "4c", 0.2184, 0.1463, 0.4764], ["Se", "4c", 0.2372, 0.8701, 0.9943]], "relaxed_in": "r²SCAN+rVV10", "starting_structure": "a calculated one from the Open Quantum Materials Database"}, "ground_state": {"method": "r²SCAN+rVV10", "program": "dft", "energy_above_hull_meV_per_atom": 28, "magnetic_order": "none"}, "notes_on_the_results": {"notes": ["A separate calculation of its harmonic spectrum, by frozen waves, found no imaginary mode at its own wavevectors."]}, "run_times": {"this_property": ["r²SCAN+rVV10 relaxation in a fixed cell, 9 runs (7 atoms, 200 k-points): from 11 s (1 step) to 37 s (5 steps) on 16 vCPUs (AMD EPYC), summing to 3.4 min.", "r²SCAN+rVV10 finite-difference Γ-point phonons with their ground state, 4 runs (7 atoms): from 2.6 min to 11 min (both of those: 432 k-points) on 16 vCPUs, summing to 23 min.", "Together these used 7.0 vCPU-hours."]}}